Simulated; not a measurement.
{"formula": "AlP", "space_group": "F-43m", "property": "a dopant's or impurity's charge states, levels and formation energy", "of": {"defect": "interstitial O"}, "series": ["Guests between the atoms in AlP (F-43m)", "O between the atoms in different crystals"], "results": {"r²SCAN": {"method": {"name": "r²SCAN supercell at one k-point, searched from several starting structures in PBEsol, corrected for its size, and set against HSE06's band edges, with the energies of the states that are stable or nearly so from a larger supercell of 128 atoms", "program": "VASP 6.6.1 for the supercells and the alignment of the band edges, and our DFT code for the host's permittivities, gap in HSE06 and competing phases, with our own scripts for the search, the relaxations and the size correction", "known_error": "As it's run here, against 10 measured levels of interstitials (all in Si or Ge), this method was 0.08 eV off on average, or 7% of the gap (18% at worst), where guessing mid-gap is 27% off. Any that it didn't find in the gap (2) count as at its edge. That passed our mark. The tests of the method as it's run here weren't blind: the calculation, and our rules for which values count, were refined after results on those cases had been seen, though nothing was fitted to them. Formation energies were checked only for 8 interstitial 3d metals in Si, and were 0.43 eV (16%) from measured ones on average, and mostly too low.", "formation_energies": "They are VASP's, all raised by 0.13 eV, which is our DFT code's difference from it on single points at a charge of 0, each with its own elements. That is because VASP's PAW files here are lighter."}, "values": {"host_band_gap_in_HSE06_eV": 2.28, "stable_charges": [0, -2], "further_charges_may_be_stable": true, "transition_levels": [{"charges": "0/-2", "above_valence_band_eV": 1.71, "below_conduction_band_eV": 0.57}], "formation_energy_with_fermi_level_at_valence_band_top_eV": {"0": 2.6, "-2": 6.03}, "formation_energy_with_fermi_level_in_mid_gap_eV": 2.6, "growth_for_these_energies": {"favours_the_defect": "most", "chemical_potentials_from_elements_at_0_K_eV": {"O": -4.52}, "in_equilibrium_with": ["elemental P", "solid Al₂O₃ from the Materials Project"]}}, "bader_charges": {"method": "Bader's partition of r²SCAN's density in our DFT code, on VASP's structures and spins, in units of e. They are usually much smaller than formal charges.", "by_the_cell's_charge": {"0": {"guest": -1.63, "nearest_neighbours": [{"element": "Al", "count": 1, "mean_charge": 2.32, "in_the_perfect_crystal": 2.21}, {"element": "P", "count": 1, "mean_charge": -0.71, "in_the_perfect_crystal": -2.21}]}, "−2": {"guest": -1.76, "nearest_neighbours": [{"element": "Al", "count": 4, "mean_charge": 2.28, "in_the_perfect_crystal": 2.21}]}}}, "second_code": {"method": "Our DFT code repeated the stable states in r²SCAN as single points on VASP's structures and spins, with its own PAW files and its own energies of the elements. It then searched each for a lower electronic state, with the spin free and the atoms held. The structures, the band edges, any change in a larger supercell and any hydrogen-like estimate are taken from the first calculation, so those aren't checked.", "levels_above_valence_band": {"(0/−2)": {"VASP_eV": 1.71, "dft_eV": 1.7, "difference_as_percent_of_the_gap": -0.4}}, "formation_energy_from_the_elements_in_mid_gap": {"VASP_eV": -2.04, "dft_eV": -1.91, "difference_as_percent": 6.5}, "search_by_charge": {"0": "It found no state more than 0.05 eV lower.", "−2": "It found no state more than 0.05 eV lower."}}}, "HSE06": {"method": {"name": "HSE06 supercell at one k-point, with the atoms relaxed from where r²SCAN left them after a search in PBEsol, and corrected for its size, with r²SCAN's changes of energy in a larger supercell of 128 atoms", "program": "Our DFT code, after the semilocal runs in VASP 6.6.1, with our own scripts for the search, the relaxations and the size correction", "known_error": "As it's run here, against 9 measured levels of interstitials (all in Si or Ge), this method was 0.13 eV off on average, or 12% of the gap (28% at worst), where guessing mid-gap is 26% off. Any that it didn't find in the gap (2) count as at its edge. That missed our pass mark, since it lacked over a fifth of the levels. It gave no value for 1 more. The tests of the method as it's run here weren't blind: the calculation, and our rules for which values count, were refined after results on those cases had been seen, though nothing was fitted to them."}, "values": {"host_band_gap_eV": 2.28, "stable_charges": [0, -2], "further_charges_may_be_stable": true, "transition_levels": [{"charges": "0/-2", "above_valence_band_eV": 1.73, "below_conduction_band_eV": 0.55}]}}, "DD-RSH-CAM": {"method": {"name": "DD-RSH-CAM supercell at one k-point, with the atoms relaxed from where r²SCAN left them after a search in PBEsol, and corrected for its size, with r²SCAN's changes of energy in a larger supercell of 128 atoms", "program": "Our DFT code, after the semilocal runs in VASP 6.6.1, with our own scripts for the search, the relaxations and the size correction", "known_error": "As it's run here, against 9 measured levels of interstitials (all in Si or Ge), this method was 0.23 eV off on average, or 20% of the gap (54% at worst), and mostly too high, where guessing mid-gap is 26% off. Any that it didn't find in the gap (2) count as at its edge. That missed our pass mark, since it lacked over a fifth of the levels. It gave no value for 1 more. The tests of the method as it's run here weren't blind: the calculation, and our rules for which values count, were refined after results on those cases had been seen, though nothing was fitted to them."}, "values": {"host_band_gap_eV": 2.49, "stable_charges": [0, -2], "further_charges_may_be_stable": true, "transition_levels": [{"charges": "0/-2", "above_valence_band_eV": 1.89, "below_conduction_band_eV": 0.6}]}}}, "agreement": "The functionals r²SCAN, HSE06 and DD-RSH-CAM agree that this defect can turn negative (an acceptor level), and that it is stable at a charge of 0 and −2. A level counts here however deep it is, and needn't dope the crystal. Further charges may be stable in each. The one level that can be compared is (0/−2): r²SCAN, HSE06 and DD-RSH-CAM put it 75%, 76% and 76% of the way up their gaps, and differ by 1% of the gap. These results aren't independent: the hybrids start from r²SCAN's structures and spins, or from each other's, and try no other charge, and r²SCAN takes HSE06's band edges.", "formation_energy_from_the_elements_in_mid_gap": {"about": "The guest comes from its element at 0 K, and any atom that it replaces returns to its own, so no compound limits their chemical potentials. The Fermi level is in the middle of HSE06's gap, and each method has its own lowest charge there. The elements have r²SCAN's structures and magnetic orders in each method, but for weak moments and moves worth under 0.05 eV, and any change that r²SCAN found in a larger supercell is added in each. Unless it's noted otherwise, the r²SCAN and rev-vdW-DF2 values are VASP's, shifted by our DFT code's difference from it on single points in r²SCAN. The HSE06 value comes from the same code and supercells as its levels, with no dispersion forces. The rev-vdW-DF2 value comes from single points in VASP on r²SCAN's structures and spins, at each charge within 0.5 eV of the lowest in r²SCAN. HSE06's and rev-vdW-DF2's formation energies haven't been checked against measurements.", "r²SCAN": {"program": "VASP, shifted towards our DFT code", "charge": 0, "energy_eV": -1.91}, "HSE06": {"program": "our DFT code", "charge": 0, "energy_eV": -1.78, "by_charge_with_fermi_level_at_valence_band_top_eV": {"0": -1.78, "−2": 1.68}}, "rev-vdW-DF2": {"program": "VASP, shifted towards our DFT code", "charge": 0, "energy_eV": -1.93}, "agreement": {"on_the_sign": "they agree", "spread_eV": 0.15, "spread_as_percent_of_the_mean_size": 8}}, "explaining_quantities": {"about": "These are for the first supercell, and the charges that came out stable, except those whose energy is only an estimate. Each functional relaxes from the last one's structure, and stops once it's predicted to gain under 8 meV more (16 in r²SCAN, after its first step), so distances may be a few hundredths of an Å off its own minimum, or still the last one's. One k-point can split bonds that should be equal, by as much as 6% for a soft centre in a narrow gap, and so a splitting of that size doesn't show a real distortion. A guest's move off its site may be false too. Orbitals are Kohn–Sham ones at the supercell's one k-point, which misses the band edges, and count from that functional's own valence-band top with no correction for the cell's charge, so they aren't transition levels. The nearest atoms needn't all be bonded.", "host_band_edges_on_r²SCAN's_structure_with_the_mean_potentials_aligned": {"r²SCAN": {"valence_band_top_eV": 0.0, "conduction_band_bottom_eV": 1.93}, "HSE06": {"valence_band_top_eV": -0.3, "conduction_band_bottom_eV": 1.98}}, "host_static_permittivity_in_r²SCAN_principal_values": [9.5, 9.5, 9.5], "r²SCAN": {"moments_and_shares": "within VASP's atomic spheres", "by_charge": {"0": {"no_atom_moved_in_this_functional": true, "nearest_atoms_Å": {"P": [1.62, 2.89], "Al": [1.71, 2.85]}, "largest_move_of_a_host_atom_Å": 0.43, "the_cell's_moment_μB": 0, "highest_filled_orbital": {"eV": -0.11, "percent_on_the_guest": 3}, "lowest_empty_orbital": {"eV": 2.54, "percent_on_the_guest": 1}}, "-2": {"nearest_atoms_Å": {"Al": [1.96, 1.97, 1.98, 1.98]}, "largest_move_of_a_host_atom_Å": 0.41, "the_cell's_moment_μB": 0, "highest_filled_orbital": {"eV": 0.25, "percent_on_the_guest": 1}, "lowest_empty_orbital": {"eV": 2.57, "percent_on_the_guest": 1}}}}, "HSE06": {"moments_and_shares": "Hirshfeld's and Voronoi's, in our DFT code", "by_charge": {"0": {"nearest_atoms_Å": {"P": [1.61, 2.88], "Al": [1.71, 2.84]}, "largest_move_of_a_host_atom_Å": 0.42, "the_cell's_moment_μB": 0, "highest_filled_orbital": {"eV": -0.16, "percent_on_the_guest": 1}, "lowest_empty_orbital": {"eV": 2.94, "percent_on_the_guest": 0}}, "-2": {"nearest_atoms_Å": {"Al": [1.96, 1.96, 1.97, 1.98]}, "largest_move_of_a_host_atom_Å": 0.41, "the_cell's_moment_μB": 0, "highest_filled_orbital": {"eV": 0.16, "percent_on_the_guest": 0}, "lowest_empty_orbital": {"eV": 2.94, "percent_on_the_guest": 0}}}}, "DD-RSH-CAM": {"moments_and_shares": "Hirshfeld's and Voronoi's, in our DFT code", "by_charge": {"0": {"nearest_atoms_Å": {"P": [1.58, 2.88], "Al": [1.68, 2.84]}, "largest_move_of_a_host_atom_Å": 0.39, "the_cell's_moment_μB": 0, "highest_filled_orbital": {"eV": -0.17, "percent_on_the_guest": 1}, "lowest_empty_orbital": {"eV": 3.15, "percent_on_the_guest": 0}}, "-2": {"nearest_atoms_Å": {"Al": [1.95, 1.95, 1.96, 1.97]}, "largest_move_of_a_host_atom_Å": 0.42, "the_cell's_moment_μB": 0, "highest_filled_orbital": {"eV": 0.17, "percent_on_the_guest": 0}, "lowest_empty_orbital": {"eV": 3.15, "percent_on_the_guest": 0}}}}}, "structure": {"host": {"relaxed_in": "r²SCAN", "relaxed_by": "our DFT code", "cell": {"a": 5.478}, "sites": [["Al", "4a", 0, 0, 0], ["P", "4c", 0.25, 0.25, 0.25]], "starting_structure": "a measured one from the Crystallography Open Database"}, "defect_in_r²SCAN": {"supercell_vectors_Å": [[-8.218, 0.0, 8.218], [0.0, 8.218, 8.218], [-8.218, 8.218, 0.0]], "the_16_nearest_atoms_from_the_guest_by_charge_Å": {"0": [["P", 1.21, -0.46, -0.98], ["Al", -0.66, 1.34, 0.85], ["Al", -0.33, -1.69, -2.27], ["P", -1.92, -0.15, 2.15], ["Al", 2.48, -1.65, 0.6], ["P", -1.8, 2.61, -0.75], ["P", 0.98, 2.56, 1.99], ["Al", 2.36, 1.25, -2.13], ["P", -1.73, -2.87, -0.75], ["Al", -3.11, -1.51, 0.63], ["P", 0.97, -2.87, 1.97], ["Al", -0.41, -1.51, 3.35], ["P", -1.72, -0.19, -3.48], ["Al", -3.1, 1.17, -2.11], ["P", 3.73, -0.19, 1.98], ["Al", 2.34, 1.17, 3.35]], "-2": [["Al", 1.13, 1.14, 1.13], ["Al", -1.13, 1.14, -1.13], ["Al", 1.14, -1.14, -1.15], ["Al", -1.15, -1.14, 1.15], ["P", 0.0, -2.86, 0.0], ["P", -0.01, 0.01, 2.87], ["P", 2.87, 0.01, -0.01], ["P", -2.87, 0.01, 0.0], ["P", 0.0, 0.01, -2.88], ["P", 0.0, 2.88, 0.0], ["Al", 1.37, -4.13, 1.37], ["Al", 1.37, -1.37, 4.14], ["Al", -1.37, -4.13, -1.37], ["Al", 4.14, -1.37, 1.37], ["Al", -4.14, -1.37, -1.37], ["Al", -1.37, -1.37, -4.14]]}}}, "notes": {"on all the methods": ["Charges from 0 to −2 were calculated, in a supercell of 54 atoms whose images lie 11.6 Å apart. There, at one mean-value k-point, away from Γ, VASP relaxed 31 defect structures with PBEsol, and then, with r²SCAN, the best at each charge that the defect held. A relaxation stops, often at its first step in the second functional, once it is predicted to gain under 4 meV more in the first or 8 meV in the second (16 after its first step), and that gain is counted. One that runs out of steps may have up to 50 meV left. The size correction (after Kumagai and Oba) uses a static permittivity of 9.5. Of the structures in PBEsol, 16 began from random places, at charges of 0 and −2. Where PBEsol left other forms near the best there, the lowest few were relaxed in r²SCAN too. Last, three in PBEsol began from the best structure of a nearby charge. That stage found no clearly lower state that is counted. Since the first supercell's size can decide between close structures, three more of them, at a charge of 0, were relaxed in r²SCAN in a larger one too. No clearly lower state came of that.", "No run was made at a positive charge, since the search stops where PBEsol shows no level of the defect's own for more holes, so such a state isn't ruled out.", "Only its likeliest places and some random ones were calculated, so a lower one may have been missed.", "A guest that takes a host atom's site, and leaves that atom between the others, can count as this defect too, but the search often misses such forms. The values aren't compared with those of the two as separate defects, which may cost less.", "Only the nearest neighbours are listed, so longer bonds may be left out.", "Every value leaves out spin–orbit coupling, which in r²SCAN narrows the host's gap by 0.02 eV (1%).", "The host was relaxed with its symmetry kept. On a coarser k-mesh that both codes took, VASP's gap with the supercell's PAW files differs from our DFT code's in HSE06 by +0.004 eV (+0.2%), and in DD-RSH-CAM by +0.014 eV (+0.6%).", "DD-RSH-CAM's share of exact exchange comes from the electronic permittivity in r²SCAN, and wasn't made self-consistent. Fitted to the screening in the random-phase approximation on r²SCAN's bands, its inverse range is 1.23 Å⁻¹.", "The search can still miss a lower structure. In 91 settled defects of a random sample, twelve further random starting structures at each charge that they held lowered the least energy at some Fermi level by over 0.1 eV in 11, in r²SCAN's first supercell. The median of those falls was 0.4 eV (17% of the gap), and the largest 1.9 eV. Counting unstable charges too, 27 of 424 states fell by over 0.1 eV. This record's values include no such further random structures.", "To scale any error here, 0.1 eV is 4.4% of this crystal's gap in HSE06. The tests and other runs of ours that the methods' notes cite mostly used earlier builds of the programs."], "on r²SCAN": ["Aligned by the mean electrostatic potential, HSE06's valence-band top lies 0.30 eV below r²SCAN's, and its conduction-band bottom 0.05 eV above r²SCAN's, whose gap is 1.93 eV with the supercell's settings. Unless it is said below, a deep level stays put while those edges move, so its depth changes by that edge's shift.", "With r²SCAN, VASP also relaxed the states that are stable or nearly so in a larger supercell, of 128 atoms whose images lie 15.5 Å apart, and corrected them likewise. That changed their energies by +0.10 eV at 0, +0.02 eV at −1 and −0.17 eV at −2. The results include those changes, while the structures are the first cell's. Any other charge takes the change of the nearest one that was repeated. Counting from the valence-band top, the first cell alone gave (0/−2) at 1.85 eV. A still larger cell might move (0/−2) and the formation energy by up to as much again, either way.", "The level (0/−2) takes more than one electron at once (negative U), and there the charge −1 lies 1.10 eV higher with its hole self-trapped (and its self-interaction taken out).", "At a charge of −2, it has 4 Al at 1.97 Å. At a charge of 0, it has 1 P at 1.62 Å and 1 Al at 1.71 Å.", "From its element at 0 K, whatever else that would form, it costs 4.52 eV less.", "These further numbers aren't settled. The distortion that traps the hole costs 0.50 eV, so that its light would peak at 1.17 eV.", "With the Fermi level at the valence-band top, the formation energy is 5.41 eV at a charge of −1. By these runs that charge is never stable.", "O₂ is taken as no richer than at 1000 K and 1 bar, and all else is at 0 K.", "The chemical potentials rest on energies at 0 K in r²SCAN, by our DFT code, of the elements, the host and any competing phases, each relaxed within its symmetry and searched for lower magnetic states in small cells. Those phases were picked from lists of known and predicted crystals by earlier calculations and learned potentials' estimates, so one may have been missed. Unmeasured cells that seem to be only the host with a little of the guest weren't counted."], "on HSE06": ["Our DFT code then relaxed the perfect cell and four of the defect's structures in HSE06, on the same lattice. The perfect cell's atoms hardly moved. The valence-band top is the perfect cell's highest level, moved by HSE06's step from its k-point to the true top, and the gap of 2.3 eV is HSE06's by our DFT code.", "At each structure's end our DFT code searched for a lower electronic state, with the net spin free. The atoms were held in that search, so it can miss a state that is lower only once they have moved. For the states that count it found none more than 0.03 eV lower.", "With r²SCAN, VASP also relaxed the states that are stable or nearly so in a larger supercell, of 128 atoms whose images lie 15.5 Å apart, and corrected them likewise. That changed their energies by +0.10 eV at 0, +0.02 eV at −1 and −0.17 eV at −2. HSE06 wasn't run in that cell, and its energies at those charges are given the same changes. A still larger cell might move a level by up to as much again, either way. Any other charge takes the change of the nearest one that was repeated.", "As the Fermi level rises through the gap, the defect's charge goes from 0 to −2. (0/−2) lies 1.73 eV above the valence-band top and 0.55 eV below the conduction-band bottom. It takes more than one electron at once (negative U), and there the charge −1 lies 0.99 eV higher. No positive state was found to be stable in the gap.", "Counting from the valence-band top, the study from r²SCAN's energies, in the same gap, has (0/−2) at 1.71 eV.", "At a charge of −2, it has 4 Al at 1.97 Å. At a charge of 0, it has 1 P at 1.61 Å and 1 Al at 1.71 Å.", "The defect's own relaxation in HSE06 gained 0.01 eV at 0, 0.54 eV at −1 and 0.02 eV at −2."], "on DD-RSH-CAM": ["Our DFT code then relaxed the perfect cell and four of the defect's structures in DD-RSH-CAM, on the same lattice. The perfect cell's atoms hardly moved. The valence-band top is the perfect cell's highest level, moved by DD-RSH-CAM's step from its k-point to the true top, and the gap of 2.5 eV is DD-RSH-CAM's by our DFT code. DD-RSH-CAM's share of exact exchange falls from 100% at short range to 14% at long range, which is the inverse of the crystal's electronic permittivity, and is half way between at 0.4 Å.", "At each structure's end our DFT code searched for a lower electronic state, with the net spin free. The atoms were held in that search, so it can miss a state that is lower only once they have moved. For the states that count it found none more than 0.03 eV lower.", "With r²SCAN, VASP also relaxed the states that are stable or nearly so in a larger supercell, of 128 atoms whose images lie 15.5 Å apart, and corrected them likewise. That changed their energies by +0.10 eV at 0, +0.02 eV at −1 and −0.17 eV at −2. DD-RSH-CAM wasn't run in that cell, and its energies at those charges are given the same changes. A still larger cell might move a level by up to as much again, either way. Any other charge takes the change of the nearest one that was repeated.", "As the Fermi level rises through the gap, the defect's charge goes from 0 to −2. (0/−2) lies 1.89 eV above the valence-band top and 0.60 eV below the conduction-band bottom. It takes more than one electron at once (negative U), and there the charge −1 lies 1.00 eV higher. No positive state was found to be stable in the gap.", "Counting from the valence-band top, the study from r²SCAN's energies, in HSE06's gap of 2.3 eV, has (0/−2) at 1.71 eV. That puts (0/−2) 0.57 eV below HSE06's conduction-band bottom.", "At a charge of −2, it has 4 Al at 1.96 Å. At a charge of 0, it has 1 P at 1.58 Å and 1 Al at 1.68 Å.", "The defect's own relaxation in DD-RSH-CAM gained 0.05 eV at 0, 0.07 eV at −1 and 0.04 eV at −2."]}, "run_times": ["HSE06 single point, with a search for lower states, in our DFT code (54 atoms): 130 s on 8 vCPUs (AMD EPYC).", "HSE06 relaxation, with a search for lower states, in our DFT code, 6 runs (54 to 55 atoms): 85 to 757 s each on 8 vCPUs (AMD EPYC, Intel Xeon).", "HSE06 band edges of the host in our DFT code (2 atoms): 13 s on 16 vCPUs (Intel Xeon).", "DD-RSH-CAM single point, with a search for lower states, in our DFT code (54 atoms): 991 s on 8 vCPUs (Intel Xeon).", "DD-RSH-CAM relaxation, with a search for lower states, in our DFT code, 5 runs (54 to 55 atoms): 95 to 2,037 s each on 8 vCPUs (AMD EPYC, Intel Xeon).", "DD-RSH-CAM band edges of the host in our DFT code (2 atoms): 37 s on 16 vCPUs (Intel Xeon).", "HSE06 single point of a reference in our DFT code (2 atoms): 10 s on 8 vCPUs (AMD EPYC).", "r²SCAN single point, with a search for lower states, in our DFT code, 3 runs (54 to 55 atoms): 66 to 113 s each on 8 vCPUs (Intel Xeon).", "r²SCAN single point of a reference in our DFT code (2 atoms): 9 s on 8 vCPUs (AMD EPYC)."]}